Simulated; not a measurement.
{"formula": "Bi3In5S12", "space_group": "C2/m", "property": "point defect", "of": {"defect": "Pb on Bi's site", "site": ["Bi", "4i", 0.447, 0, 0.2902]}, "method": {"name": "DD-RSH-CAM supercell at one k-point, with the atoms held where r²SCAN left them after a search in PBEsol, and corrected for its size", "program": "VASP 6.6.1, with our DFT code for the band gap and the permittivities, and pydefect 0.10.1 for the correction", "known_error": "Four deep acceptors' levels were 0.4 to 1.2 eV deeper than measured."}, "notes": ["Spin–orbit coupling is left out, and could move a level in the 6p shell of Pb by half an eV or more, though hardly one in its 6s shell.", "Only the nearest neighbours are listed, so longer bonds may be left out.", "The remaining notes are on the crystal's structure and ground state.", "With spin–orbit coupling a gap in r²SCAN is usually too narrow, so it needn't be nearer the real one than the gap without."], "caution": "The crystal's structure or ground state is in some doubt; see the notes after the results.", "structure": {"cell": {"a": 33.423, "b": 3.892, "c": 14.464, "beta": 90.36}, "sites": [["Bi", "4i", 0.1344, 0, 0.4855], ["Bi", "4i", 0.3228, 0, 0.7699], ["Bi", "4i", 0.447, 0, 0.2902], ["In", "2a", 0, 0, 0], ["In", "2c", 0, 0, 0.5], ["In", "4i", 0.0698, 0, 0.22], ["In", "4i", 0.2179, 0, 0.9161], ["In", "4i", 0.3264, 0, 0.2799], ["In", "4i", 0.4022, 0, 0.0059], ["S", "4i", 0.0057, 0, 0.3187], ["S", "4i", 0.0621, 0, 0.9013], ["S", "4i", 0.1144, 0, 0.6816], ["S", "4i", 0.1251, 0, 0.1028], ["S", "4i", 0.193, 0, 0.3482], ["S", "4i", 0.2217, 0, 0.7372], ["S", "4i", 0.2277, 0, 0.0902], ["S", "4i", 0.3185, 0, 0.4591], ["S", "4i", 0.3376, 0, 0.1016], ["S", "4i", 0.397, 0, 0.6897], ["S", "4i", 0.4472, 0, 0.4729], ["S", "4i", 0.4661, 0, 0.8947]], "relaxed_in": "r²SCAN", "starting_structure": "a calculated one from the Materials Project"}, "values": {"host_band_gap_eV": 2.23, "stable_charges": [1, -1], "transition_levels": [{"charges": "+1/-1", "above_valence_band_eV": 0.3, "below_conduction_band_eV": 1.93}]}, "ground_state": {"method": "r²SCAN", "program": "our DFT code", "energy_above_hull_meV_per_atom": 10, "magnetic_order": "none"}, "notes_on_the_results": {"notes": ["Charges from +1 to −1 were calculated, in a supercell of 120 atoms whose images lie 11.7 Å apart. There, at one mean-value k-point, away from Γ, VASP relaxed eleven defect structures with PBEsol, and then, with r²SCAN, the best at each charge that the defect held. A relaxation stops, often at its first step in the second functional, once it is predicted to gain under 4 meV more in the first or 8 meV in the second, and that gain is counted. One that runs out of steps may have up to 50 meV left. The size correction (after Kumagai and Oba) uses a static permittivity of 28 to 62 by axis. Of three sites it is on the one that is lowest at a charge of −1, by 0.22 and 0.30 eV in PBEsol. Its other charges were started only there, and on another site its levels may differ.", "VASP then ran DD-RSH-CAM on three of the defect's structures and on the perfect cell, with the atoms held. Those are the states that were stable in r²SCAN or might become so, and the hybrid hasn't tested any other charge. The valence-band top is the perfect cell's highest level, moved by r²SCAN's step from its k-point to the true top, and the gap of 2.2 eV is DD-RSH-CAM's by our DFT code. These values leave out spin–orbit coupling, which narrows the ground state's gap by 0.12 eV. DD-RSH-CAM's share of exact exchange falls from 100% at short range to 11% at long range, which is the inverse of the crystal's electronic permittivity, and is half way between at 0.4 Å.", "As the Fermi level rises through the gap, the defect's charge goes from +1 to −1. (+1/−1) lies 0.30 eV above the valence-band top and 1.93 eV below the conduction-band bottom. It takes more than one electron at once (negative U), and there the charge 0 lies 0.26 eV higher.", "Counting from the valence-band top, the study from r²SCAN's energies, in HSE06's gap of 2.1 eV, has (+1/−1) at 0.14 eV. That puts (+1/−1) 1.94 eV below HSE06's conduction-band bottom.", "At a charge of −1, it has 7 S at 2.84 to 3.29 Å, where Bi had 7 S at 2.64 to 3.40 Å. At a charge of +1, it has 7 S at 2.85 to 3.08 Å, where Bi had 5 S at 2.64 to 2.86 Å, and lies 0.7 Å off the site, and one S atom has moved 0.9 Å off its site, and two S have formed a bond of 2.13 Å.", "The remaining notes are on the crystal's structure and ground state.", "The ground state's band edges weren't searched for again with spin–orbit coupling, so its gap with that may be too wide.", "Spin–orbit coupling narrows the gap in r²SCAN little, if at all. In our tests on such compounds of Pb, Bi or Po, that gap was typically 20 to 30% narrower than HSE06's, which may itself be too wide."]}, "run_times": {"this_property": ["Our DFT code, r²SCAN DFPT permittivity and Born charges with their ground state (40 atoms, 40 k-points, further k-points of its own for the field's response): 3.8 min on 16 vCPUs (AMD EPYC).", "Our DFT code, RPA@r²SCAN dielectric matrix at one q-point with its ground state (40 atoms, 3 k-points, 3,925 empty bands, 100 eV screening cutoff): 12 min on 16 vCPUs (Intel Xeon).", "Our DFT code, DD-RSH-CAM single point (40 atoms, 10 k-points): 3.9 min on 32 vCPUs (Intel Xeon).", "Our DFT code, DD-RSH-CAM's screened stand-in single point with band energies (40 atoms, 10 k-points, bands at 4 k-points): 7.3 min on 32 vCPUs (Intel Xeon).", "Our DFT code, r²SCAN single point (40 atoms, 20 k-points): 7 s on 16 vCPUs (AMD EPYC).", "Our DFT code, HSE06 single point with band energies (40 atoms, 10 k-points, bands at 4 k-points): 4.7 min on 32 vCPUs (AMD EPYC).", "Our DFT code, r²SCAN single point with band energies (40 atoms, 40 k-points, bands at 4 k-points): 12 s on 16 vCPUs (AMD EPYC).", "Our DFT code, r²SCAN DFPT Γ-point phonons, permittivity and Born charges with their ground state (40 atoms, 40 k-points, further k-points of its own for the field's response): 10 min on 16 vCPUs (AMD EPYC).", "Our DFT code, r²SCAN DFPT Γ-point phonons with their ground state (40 atoms, 96 k-points): 39 min on 16 vCPUs (AMD EPYC).", "pydefect, finite-size charge corrections, 16 runs: 2 to 7 s each on 4 vCPUs, summing to 48 s.", "Its runs, timed or not, include those on the perfect crystal, and the semilocal search for the defect's structures."]}}